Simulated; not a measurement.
{"formula": "Li4PrEr3Te8", "space_group": "R-3m", "property": "refractive index and optical absorption", "method": {"name": "r²SCAN+rVV10 by independent particles, moved to HSE06's gap, without excitons, local fields, phonons or spin–orbit coupling", "program": "our DFT code", "known_error": "We have no test with 4f electrons held in the core, and in our tests on 54 other crystals with direct gaps over 1.2 eV, it missed the refractive index measured below the gap by 3% on average."}, "notes": ["If p, d or f levels of Te form a band edge, spin–orbit coupling mixes them, which can brighten a weak or forbidden transition, though not one that parity forbids. The 4f electrons of Pr and Er are held in the core, so every transition from or to them is missing, and the real crystal can absorb light below these onsets.", "The onsets share the error of HSE06's gap. In our tests on six semiconductors with 4f electrons in the core, HSE06's gap was narrower than the measured one, mostly an edge of absorption, by 0.35 eV on average and by up to 0.6.", "The remaining notes are on the crystal's structure and ground state.", "Pr and Er are calculated as trivalent, with their 4f electrons held in the core, so those moments and levels are left out. Their PAW files are pslibrary's, regenerated with an added f projector that was set by agreement with VASP.", "Without spin–orbit coupling, a narrow gap in r²SCAN+rVV10 of a compound of Sb, Te, Hg or Tl can be too wide as well as too narrow.", "With spin–orbit coupling a gap in r²SCAN+rVV10 is usually too narrow, so it needn't be nearer the real one than the gap without.", "The ground state's values with spin–orbit coupling are our DFT code's without it, plus the changes that VASP finds in r²SCAN, since our DFT code can't add it with our PAW files that hold 4f electrons in the core."], "caution": "Some of these results are doubtful; see the notes after them.", "values": {"refractive_index_at_long_wavelengths": 2.78, "electronic_permittivity": 7.74, "refractive_index_at_589_nm": 3.19, "refractive_index_at_589_nm_by_polarisation": {"across c": 3.28, "along c": 3.0}, "birefringence_at_long_wavelengths": 0.137, "birefringence_at_589_nm": 0.278, "abbe_number": null, "onset_of_direct_absorption_at_1_per_μm_eV": 2.6, "onset_above_band_gap_eV": 1.09, "onset_of_direct_absorption_at_10_per_μm_eV": 2.81, "direct_absorption_at_589_nm_per_μm": 0.29, "efficiency_of_an_ideal_solar_cell_0.5_μm_thick_by_direct_absorption_percent": 10.7}, "structure": {"cell": {"a": 8.665, "c": 21.069}, "sites": [["Li", "3a", 0, 0, 0], ["Li", "9e", 0.5, 0, 0], ["Pr", "3b", 0, 0, 0.5], ["Er", "9d", 0.5, 0, 0.5], ["Te", "6c", 0, 0, 0.2503], ["Te", "18h", 0.1615, 0.8385, 0.0811]], "relaxed_in": "r²SCAN+rVV10", "starting_structure": "a calculated one from the Alexandria database"}, "ground_state": {"method": "r²SCAN+rVV10", "program": "our DFT code", "energy_above_hull_meV_per_atom": 9, "magnetic_order_without_4f_moments": "none"}, "notes_on_the_results": {"notes": ["Every transition is moved up by 0.32 eV, which makes the least direct gap 1.51 eV, as in HSE06. That is also its band gap. The calculated cell is nearly 4 copies of a smaller one, whose bands it folds together, so the least direct gap here may be an indirect gap of that smaller cell.", "The transition across r²SCAN+rVV10's least direct gap, at Γ in this cell's folded zone, is weak: its Kane energy 2|p|²/m is 0.03 eV, as a mean over polarisations. Several states lie at each end, and the Kane energy is summed over those at one end. The first transition at that point whose mean Kane energy is 1 eV or more lies 1.32 eV higher.", "Direct absorption that is under 1 per μm, but can still matter in a thick piece, begins at the least direct gap of 1.51 eV.", "The polarisations' onsets lie close together: their spread, from where one reaches 1 per μm to where all do, is 0.07 eV.", "Up to 9 eV, the mean ε₂, smoothed by 0.1 eV, has peaks of 16 at 3.1 eV and 12 at 5.7 eV.", "Light of 589 nm lies above the direct gap, so the index there is the real part of a complex one, which we haven't tested and which can change fast with the wavelength. The mean index rises by 0.5448 from 656 to 486 nm, for an Abbe number of 4.0, which doesn't count, since the crystal absorbs at or near those wavelengths.", "Sunlight (AM1.5G) offers 28.6 mA/cm² above the band gap of 1.51 eV, of which a film 500 nm thick on a mirror, with no reflection at its front, absorbs 9.8. With only the radiative loss of a perfect absorber with that gap, a film's efficiency would be 10.7%.", "Spin–orbit coupling, which is left out, narrows the band gap by an estimated 0.29 eV, and may move the onsets by as much. The absorption at 589 nm could then be much stronger.", "The remaining notes are on the crystal's structure and ground state.", "The ground state's band edges weren't searched for again with spin–orbit coupling, so its gap with that may be too wide."]}, "run_times": {"this_property": ["Our DFT code, HSE06 single point with band energies (16 atoms, 50 k-points, bands at 1 k-point): 3.2 min on 16 vCPUs (Intel Xeon).", "Our DFT code, r²SCAN+rVV10 single point with independent-particle optics (16 atoms, 50 k-points, 193 bands, k·p interpolation between the k-points): 3.0 min on 4 vCPUs (Intel Xeon).", "Our DFT code, r²SCAN+rVV10 single point with independent-particle optics (16 atoms, 50 k-points, 1 k-point for the optics, 46 empty bands): 65 s on 4 vCPUs (Intel Xeon).", "Together these used 69 vCPU-minutes."]}}